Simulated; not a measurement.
{"formula": "Ta2Fe3Al", "space_group": "P6_3/mmc", "property": "altermagnetism and spin splitting", "method": {"name": "r²SCAN", "program": "dft", "known_error": "Its classing of a given order agreed with a second analysis for all 137 antiferromagnets in our tests, so it is as sure as the calculated order and structure."}, "notes": ["The values leave out spin–orbit coupling.", "The remaining notes are on the crystal's structure and ground state.", "r²SCAN can give a metal moments that are too large, or that the real one lacks, and can choose the wrong order."], "values": {"is_altermagnet": false, "largest_spin_moment_within_a_sphere_μB": 2.16, "best_other_order_less_best_altermagnet_meV_per_magnetic_atom": -264}, "structure": {"cell": {"a": 4.847, "c": 8.059}, "sites": [["Ta", "4f", "1/3", "2/3", 0.0639], ["Fe", "6h", 0.828, 0.656, 0.25], ["Al", "2a", 0, 0, 0]], "relaxed_in": "r²SCAN", "starting_structure": "a calculated one from the Alexandria database"}, "ground_state": {"method": "r²SCAN", "program": "dft", "energy_above_hull_meV_per_atom": 0, "magnetic_order": "antiferromagnetic"}, "notes_on_the_results": {"notes": ["In the calculated order, spins are parallel out to 4.20 Å, and opposed in all of the Fe–Fe pairs at 4.28 Å and in none at 4.85 Å. The real crystal's pattern can be another.", "It isn't an altermagnet, since an inversion takes one spin's atoms to the other's, which makes the two spins' bands the same at every k-point. Of the orders that were searched, the best altermagnet lies 264 meV per Fe higher. That compares the best order of each sort on the structure and k-points of the search's rougher runs, and so leaves out what each gains by relaxing."]}}